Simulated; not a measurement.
{"formula": "Ti4ZnInN2", "space_group": "P-6m2", "property": "orbital make-up of the electronic states", "method": {"name": "r²SCAN, with Löwdin's projections of the states", "program": "our DFT code", "known_error": "In our tests on 61 crystals, our DFT code and VASP agreed within 0.05 eV on a centre and 1 point on a share nine times in ten, but another choice of orbitals often changes a share by 10 to 60% of itself, and typically moves a centre by 0.1 eV, or by 0.3 for an early metal's d and 0.7 for a metal's p."}, "notes": ["Our DFT code projects the states on free atoms' orbitals, made orthogonal by Löwdin's method, and our own script averages over energy, so counts and shares are approximate.", "A shell's centre is the mean energy of the middle 80% of its filled states, over all its element's atoms, and its marks are the means around their 10% and 90% points. Its count includes its share of the bonds, so a formally empty shell has one too.", "What a shell has below the lowest energy that is counted, as in the 2s bands of N, O and F, is left out, so its count can be short.", "In our tests against measurement (in arXiv:1505.05245 and arXiv:2007.11150), r²SCAN put the d states of Zn and Cd 1.6 to 3.2 eV too high.", "Energies are from the Fermi level, and states are counted down to −12 eV, or −17 for Zn 3d and In 5s. A shell may have gaps between its marks, so its centre is a mean and needn't be a level. Weight in a distant band can pull a mark far out, and the centre too.", "Densities of states are of both spins, and are converged to about 5%, except beside narrow peaks and in dips. Those at the Fermi level are averaged over about 0.1 eV, so beside a steep edge they take in its tail.", "The rest of the states lies in shells that aren't named, such as most elements' outer s, or in no orbital, as between the atoms. Most metals' empty p shells aren't projected on, so their neighbours' counts and shares take in part of that weight.", "These states are calculated without spin–orbit coupling, which would split In 5p."], "values": {"filled_shells": {"Ti 3d": {"electrons_per_atom": 2.8, "centre_eV": -2.43, "lower_mark_eV": -6.0, "upper_mark_eV": -0.4}, "Zn 3d": {"electrons_per_atom": 9.9, "centre_eV": -6.95, "lower_mark_eV": -7.2, "upper_mark_eV": -6.7}, "In 5s": {"electrons_per_atom": 1.1, "centre_eV": -5.99, "lower_mark_eV": -9.4, "upper_mark_eV": -2.2}, "In 5p": {"electrons_per_atom": 2.3, "centre_eV": -3.36, "lower_mark_eV": -7.6, "upper_mark_eV": -1.3}, "N 2p": {"electrons_per_atom": 4.1, "centre_eV": -5.63, "lower_mark_eV": -6.8, "upper_mark_eV": -4.8}}, "states_at_the_fermi_level_per_eV_per_atom": 0.49, "mean_states_per_eV_per_atom_in_ranges_from_the_fermi_level": {"−1.5 to 0 eV": 0.54, "−0.3 to 0 eV": 0.37, "0 to 0.3 eV": 0.5, "0 to 1.5 eV": 0.68}, "shares_at_the_fermi_level_percent": {"Ti 3d": 89, "In 5p": 2, "N 2p": 1, "the rest": 8}, "states_at_the_fermi_level_per_eV_per_atom_of_its_element": {"Ti 3d": 0.88, "Zn 3d": 0.017, "In 5s": 0.015, "In 5p": 0.061, "N 2p": 0.026}}, "structure": {"cell": {"a": 3.045, "c": 13.604}, "sites": [["Ti", "2g", 0, 0, 0.3238], ["Ti", "2h", "1/3", "2/3", 0.1601], ["Zn", "1a", 0, 0, 0], ["In", "1d", "1/3", "2/3", 0.5], ["N", "2i", "2/3", "1/3", 0.2415]], "relaxed_in": "r²SCAN", "starting_structure": "a calculated one from the Open Quantum Materials Database"}, "ground_state": {"method": "r²SCAN", "program": "our DFT code", "energy_above_hull_meV_per_atom": 18, "magnetic_order": "none"}, "notes_on_the_results": {"notes": ["Within 1.5 eV of the Fermi level the density of states, per eV and atom and averaged over about 0.1 eV, is highest (1.12) at +1.30 eV. Within 1.5 eV of the Fermi level it is lowest (0.32) at −0.25 eV."]}, "run_times": {"this_property": ["Our DFT code, r²SCAN single point with density of states (8 atoms, 507 k-points, 3,125-point k-mesh for the density of states): 57 s on 4 vCPUs (AMD EPYC)."]}}